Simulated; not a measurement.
{"formula": "Sr3Ni2Cu2As4", "space_group": "P-3m1", "property": "relaxed structure and formation energy", "method": {"name": "r²SCAN", "program": "dft", "known_error": "On compounds other than oxides and halides in our tests, it missed measured formation enthalpies by 0.06 eV per atom and volumes by 1.6% on average. Its competing phases and elements may have used any of our builds. Put on one zero, their energies agreed within 0.13 meV per atom in nine of ten, but about one magnetic run in fifty ended in another state."}, "notes": ["A learned potential took the relaxation's first steps, and DFT finished it. No distortion of lower symmetry was looked for, except any that an order of spins or orbitals brings, so the crystal may be unstable against one.", "The hull is built from a list of measured and predicted phases of these elements, in the same method. Most of those were relaxed by a learned potential and then loosely by DFT, which in a few left the potential's cell as it was.", "In our tests the cohesive energies of 22 transition metals missed by 0.4 eV per atom on average, and a compound carries its elements' errors in proportion.", "The states at the Fermi level are averaged over about 0.1 eV.", "A label such as Sr1 counts that element's sites, in the structure's order.", "Our list of phases has no other structure of this formula, so none was compared."], "structure": {"cell": {"a": 4.118, "c": 15.71}, "sites": [["Sr", "1a", 0, 0, 0], ["Sr", "2c", 0, 0, 0.282], ["Ni", "2d", "1/3", "2/3", 0.446], ["Cu", "2d", "1/3", "2/3", 0.8579], ["As", "2d", "1/3", "2/3", 0.1394], ["As", "2d", "1/3", "2/3", 0.5897]], "relaxed_in": "r²SCAN", "before_relaxation": {"source": "a calculated one from the Alexandria database", "space_group": "P-3m1", "cell": {"a": 4.153, "c": 15.784}, "sites": [["Sr", "1a", 0, 0, 0], ["Sr", "2c", 0, 0, 0.2825], ["Ni", "2d", "1/3", "2/3", 0.4453], ["Cu", "2d", "1/3", "2/3", 0.8574], ["As", "2d", "1/3", "2/3", 0.1393], ["As", "2d", "1/3", "2/3", 0.59]]}}, "values": {"formation_energy_eV_per_atom": -0.789, "energy_above_hull_meV_per_atom": 57, "cohesive_energy_eV_per_atom": 3.88, "band_gap_eV": 0.0, "states_at_fermi_level_per_eV_per_atom": 0.37, "unenhanced_sommerfeld_coefficient_mJ_per_K2_per_mol_of_atoms": 0.86, "density_g_per_cm3": 5.81, "volume_Å3_per_atom": 20.97, "magnetic_order": "none", "dimensions_of_bonding": 3, "is_polar": false, "nearest_neighbours_Å": {"Ni–As": 2.26, "Cu–As": 2.38, "Sr–As": 3.12}, "neighbours": {"Sr1": "6 As at 3.23 Å [SrAs₆ octahedron, angles 79 to 101°]", "Sr2": "6 As (3 at 3.12 and 3 at 3.27 Å) and 3 Cu at 3.24 Å [SrAs₆ octahedron, angles 78 to 100°]", "Ni": "4 As (1 at 2.26 and 3 at 2.44 Å) and 3 Ni at 2.92 Å [NiAs₄, with angles of 103 and 115°]", "Cu": "3 As at 2.38 Å [CuAs₃ trigonal plane]", "As1": "3 Cu at 2.38 Å and 6 Sr (3 at 3.23 and 3 at 3.27 Å)", "As2": "4 Ni (1 at 2.26 and 3 at 2.44 Å) and 3 Sr at 3.12 Å"}, "shortest_distances_of_other_pairs_Å": {"Sr–Ni": 3.51}, "lowest_mixture_of_other_formulas": [{"formula": "SrCuAs", "space_group": "P6_3/mmc", "share_of_atoms": 0.545, "formation_energy_eV_per_atom": -0.944, "structure_is_from": "the Materials Project"}, {"formula": "SrNi2As2", "space_group": "I4/mmm", "share_of_atoms": 0.455, "formation_energy_eV_per_atom": -0.729, "structure_is_from": "the Materials Project"}], "energy_above_that_mixture_meV_per_atom": 57}, "notes_on_the_results": {"notes": ["Through its 6 As, Sr1 shares faces with 2 Sr, edges with 6 Sr and 6 Cu, and corners with 12 Sr (Sr–As–Sr 137°) and 6 Cu. Through its 6 As, Sr2 shares a face with 1 Sr, edges with 6 Sr, 3 Ni and 3 Cu, and corners with 6 Sr (Sr–As–Sr 137°), 6 Ni and 3 Cu. Through its 4 As, Ni shares edges with 3 Sr and 3 Ni, and corners with 6 Sr and 6 Ni (Ni–As–Ni 115°). Through its 3 As, Cu shares edges with 6 Sr, and corners with 6 Sr and 6 Cu (Cu–As–Cu 120°).", "The formation energy is relative to fcc Sr (ferromagnetic in r²SCAN, unlike the real metal; the moments lower that metal by about 8 meV per Sr atom), ferromagnetic fcc Ni, fcc Cu and black As (not its usual form).", "No lower state came from starting with parallel or opposed spins."]}, "run_times": {"relaxation_and_ground_state": ["The learned potential PET-OMat, first guess at the structure, which DFT may not use (11 atoms): 11 s on 4 vCPUs (AMD EPYC).", "r²SCAN single point, 9 runs (11 atoms): from 18 s (225 k-points, light settings) to 58 s (225 k-points, spin-polarised, light settings) on 4 vCPUs (Intel Xeon), summing to 5.3 min.", "r²SCAN single point, 3 runs (22 atoms, spin-polarised, light settings): from 14 s (144 k-points) to 45 s (150 k-points) on 16 vCPUs, summing to 1.7 min.", "r²SCAN relaxation, 2 runs (11 atoms): 11 s (225 k-points, 5 steps) and 13 s (576 k-points, 3 steps) on 16 vCPUs (AMD EPYC).", "r²SCAN single point with band energies (11 atoms, 225 k-points, bands at 146 k-points): 15 s on 16 vCPUs (AMD EPYC).", "Together these used 59 vCPU-minutes."]}}